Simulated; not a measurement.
{"formula": "Bi2Si3O9", "space_group": "P6_3/m", "property": "thermal expansion", "method": {"name": "the quasi-harmonic approximation to first order (Grüneisen's relation), by finite displacements in r²SCAN", "program": "The DFT code for the forces and stresses, with our own scripts for the phonons and their sums", "known_error": "In our test of r²SCAN on 31 insulators without moments, mostly simple and all bonded in three dimensions, the mean coefficient near 300 K was typically 9% from the measured one, and nine in ten were within 20%, while the seven whose axes were compared, all uniaxial, were typically 1 × 10⁻⁶/K off along an axis and 4 at worst, which a crystal that expands more may exceed."}, "notes": ["The phonons are frozen waves at 2 special wavevectors, in supercells of up to 112 atoms, with the crystal pulled and pushed by up to 0.8%.", "The modes and the stiffness are kept as at 0 K, so above 300 K a real crystal's coefficient usually rises further than these do.", "The full quasi-harmonic approximation, which lets the crystal soften as it swells and here, as a simplification, takes each frequency as a straight line in the strain, tends to overshoot in insulators.", "The listed modes are at the volume of 0 K, and their Grüneisen parameters are for pressure from all sides. A single mode's is less sure than a group's, above all at a low frequency.", "Left out are defects, melting and other changes of phase, and any anharmonicity beyond the modes' shift with strain.", "A mean coefficient is over the directions, and at one temperature unless a range is named. The bulk moduli are Reuss's bound. Those at 0 and 300 K are the static lattice's at those temperatures' volumes, so they have only the softening that comes from swelling. The modes are grouped by frequency, and their Grüneisen parameters are weighted by heat capacity. Those, the thermal pressures and any compliances are at the volume of 0 K with zero-point motion, and the mean coefficient is the thermal pressure over three times the modulus there.", "Wavevectors q are in the reciprocal axes of the conventional cell.", "The vibrations are calculated without spin–orbit coupling, which can shift them with such heavy atoms.", "The remaining notes are on the crystal's structure and ground state.", "With spin–orbit coupling a gap in r²SCAN is usually too narrow, so it needn't be nearer the real one than the gap without."], "caution": "Some of these results are doubtful; see the notes after them.", "values": {"mean_linear_expansion_at_300_K_1e-6_per_K": 5.9, "expansion_by_axis_at_300_K_1e-6_per_K": {"a": 6.8, "b": 6.8, "c": 4.1}, "thermal_pressure_by_axis_at_300_K_MPa_per_K": {"a": 1.2, "b": 1.2, "c": 0.76}, "compliances_at_0_K_per_TPa": {"S11 + S12": 7.8, "S13": -3.05, "S33": 14.8}, "mean_linear_expansion_by_temperature_1e-6_per_K": {"100 K": null, "200 K": 5.2, "300 K": 5.9, "400 K": 6.4, "500 K": 6.7, "700 K": 7.1, "1000 K": 7.4, "1300 K": 7.5}, "mean_linear_expansion_from_300_to_1000_K_1e-6_per_K": 6.9, "fully_quasi_harmonic_expansion_at_300_K_1e-6_per_K": 6.1, "mean_gruneisen_parameter_at_300_K": 0.48, "mean_frequency_by_third_of_the_modes_cm-1": {"lowest": 129, "middle": 375, "highest": 860}, "gruneisen_parameter_by_third_of_the_modes": {"lowest": 0.8, "middle": 0.2, "highest": 0.2}, "part_of_mean_expansion_by_third_of_the_modes_1e-6_per_K": {"lowest": 4.4, "middle": 1.0, "highest": 0.4}, "thermal_pressure_at_300_K_MPa_per_K": 0.97, "zero_point_swelling_percent_of_volume": 0.56, "volume_at_300_K_Å3_per_atom": 13.9, "density_at_300_K_g_per_cm3": 5.51, "static_bulk_modulus_GPa": 57, "bulk_modulus_at_0_K_GPa": 55, "bulk_modulus_at_300_K_GPa": 53, "heat_capacity_at_constant_pressure_at_300_K_J_per_K_mol_atoms": 17.0, "specific_heat_at_300_K_J_per_g_K": 0.367, "calculated_wavevectors": [{"at": "q = (0, 0, 1/4)", "percent_of_zone": 25.0, "modes_as_cm-1_and_gruneisen_parameter": [[24, 2.2], [24, 2.2], [32, 3.5], [59, 1.2], [59, 1.2], [68, 3.6], [88, 2.5], [88, 2.5], [92, 0.7], [92, 0.7], [113, 0.9], [115, -0.3], [115, -0.3], [130, -0.3], [130, -0.3], [130, 0.8], [145, -0.1], [157, 0.3], [157, 0.3], [163, 0.0], [173, 0.25], [173, 0.25], [191, 0.48], [191, 0.48], [199, 0.78], [199, 0.78], [209, 1.28], [225, 0.47], [251, 0.84], [259, 0.72], [279, -0.06], [279, -0.06], [285, 0.0], [285, 0.0], [298, -0.22], [311, -0.1], [341, 0.24], [341, 0.24], [352, 0.72], [356, 0.31], [356, 0.31], [375, 0.49], [375, 0.49], [375, 0.37], [375, 0.37], [392, 0.61], [418, -0.05], [418, -0.05], [426, 0.07], [426, 0.07], [472, 0.3], [480, 0.02], [480, 0.02], [481, 0.04], [481, 0.04], [493, 0.37], [540, 0.12], [547, 0.1], [561, 0.06], [565, 0.08], [626, 0.19], [630, 0.16], [742, 0.17], [742, 0.17], [748, 0.19], [748, 0.19], [913, 0.38], [913, 0.38], [920, 0.44], [920, 0.44], [941, 0.59], [941, 0.59], [947, 0.65], [947, 0.65], [971, 0.22], [972, 0.22], [1012, 0.37], [1019, 0.37], [1026, 0.22], [1026, 0.22], [1029, 0.22], [1029, 0.22], [1081, 0.36], [1097, 0.39]]}, {"at": "q = (1/2, 0, 1/4)", "percent_of_zone": 75.0, "modes_as_cm-1_and_gruneisen_parameter": [[54, 0.9], [55, 1.4], [57, 0.9], [60, 1.8], [66, 0.8], [68, 1.0], [83, 0.8], [85, 1.8], [90, 0.7], [100, 0.1], [102, 0.3], [108, 0.9], [115, -0.1], [121, 0.3], [126, 0.3], [135, 0.3], [161, 0.9], [166, 0.2], [169, 0.7], [170, 1.02], [173, 0.63], [179, 0.3], [191, 0.54], [193, 0.66], [194, 0.48], [202, 0.24], [207, 0.74], [216, 0.63], [218, 0.58], [230, 0.58], [255, -0.24], [262, -0.13], [277, -0.09], [281, -0.08], [297, -0.18], [319, -0.03], [340, 0.37], [349, 0.46], [354, 0.66], [362, 0.58], [367, 0.48], [367, 0.65], [375, 0.24], [377, 0.55], [397, 0.5], [412, 0.12], [430, 0.22], [431, 0.01], [451, 0.11], [454, 0.11], [469, 0.2], [470, 0.16], [477, 0.13], [492, 0.14], [500, 0.12], [502, 0.16], [519, 0.02], [541, 0.06], [551, 0.01], [553, 0.02], [625, 0.17], [626, 0.18], [738, 0.15], [740, 0.19], [746, 0.21], [760, 0.17], [913, 0.39], [914, 0.41], [929, 0.44], [932, 0.46], [942, 0.56], [947, 0.6], [954, 0.5], [956, 0.46], [969, 0.26], [970, 0.24], [990, 0.44], [1006, 0.4], [1011, 0.39], [1017, 0.37], [1033, 0.22], [1036, 0.24], [1050, 0.27], [1078, 0.24]]}]}, "structure": {"cell": {"a": 6.844, "c": 9.51}, "sites": [["Bi", "4f", "1/3", "2/3", 0.0252], ["Si", "6h", 0.2793, 0.0653, 0.25], ["O", "6h", 0.0565, 0.8102, 0.25], ["O", "12i", 0.0787, 0.6632, 0.6086]], "relaxed_in": "r²SCAN", "starting_structure": "a calculated one from the Materials Project"}, "ground_state": {"method": "r²SCAN", "program": "dft", "energy_above_hull_meV_per_atom": 3, "magnetic_order": "none"}, "notes_on_the_results": {"notes": ["As a check, a set that samples the zone more coarsely (2 special wavevectors, in supercells of up to 56 atoms) gives a mean coefficient of 5.5 × 10⁻⁶/K and a mean Grüneisen parameter of 0.45, both at 300 K. Along an axis the two sets' coefficients differ by up to 0.9 × 10⁻⁶/K. Both sets were chosen by the learned potentials PET-OMAD and PET-MAD, which give 5.1 and 5.9 × 10⁻⁶/K for the mean coefficient at 300 K, on structures that the potentials relaxed and DFT didn't.", "At 100 K these wavevectors give a mean coefficient of 3.9 × 10⁻⁶/K, which may be far off and isn't counted as a result, since they stand poorly for the lowest modes.", "In the coarser set of wavevectors, the Grüneisen parameters of the groups of modes differ by up to 0.07, and their mean frequencies by up to 1%.", "Modes with a negative Grüneisen parameter cancel 3% of what the rest adds to the mean coefficient. In the coarser set that share is 7%.", "In DFT the crystal has no imaginary mode at the wavevectors that were calculated for these numbers, near the volume that zero-point motion gives it. It is stable throughout the zone in the learned potentials PET-OMAD, PET-MAD and PET-OMat, on structures that the potentials relaxed and DFT didn't.", "A separate calculation of its harmonic spectrum, by frozen waves, found no imaginary mode at its own wavevectors.", "The remaining notes are on the crystal's structure and ground state.", "Without spin–orbit coupling, a wide gap in r²SCAN of an oxide of Bi is typically within about 10% of the measured edge of absorption."]}, "run_times": {"this_property": ["The learned potential PET-OMAD, relaxation, and quasi-harmonic phonons in supercells (28-atom unit cell): 5.7 min on 4 vCPUs (Intel Xeon).", "The learned potential PET-MAD, relaxation, and quasi-harmonic phonons in supercells (28-atom unit cell): 8.7 min on 4 vCPUs (Intel Xeon).", "The learned potential PET-OMat, relaxation, and quasi-harmonic phonons in supercells (28-atom unit cell): 5.9 min on 4 vCPUs (Intel Xeon).", "r²SCAN single point, 26 runs (28 atoms, 100 k-points): 15 to 24 s each on 4 vCPUs (AMD EPYC), summing to 8.4 min.", "r²SCAN single point, 296 runs: from 17 s (56 atoms, 12 k-points) to 2.1 min (112 atoms, 16 k-points) on 16 vCPUs (AMD EPYC), summing to 3.1 h.", "Together these used 52 vCPU-hours."]}}